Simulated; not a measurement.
{"formula": "Pd5Pt3", "space_group": "R-3m", "property": "Bader charges", "method": {"name": "r²SCAN, with Bader's analysis of the density", "program": "our DFT code", "known_error": "In our tests on over 100 crystals, our DFT code's and VASP's mean charges of an element differed by 0.01 e in the median, and by about 0.3 e at most, in perchlorates, where our DFT code's match a calculation with all the electrons."}, "notes": ["A Bader charge is not an oxidation state: in a salt it's usually smaller, and in an alloy it also counts how the atoms share the space.", "Our own script averages the atoms' charges, and gives any maximum of the density on a bond between two like atoms of a non-metal or metalloid to those atoms.", "Electrons between the atoms, as in an electride, count as an atom's unless the density has a maximum there.", "The values leave out spin–orbit coupling."], "caution": "The crystal's structure or ground state is in some doubt; see the notes after the results.", "structure": {"cell": {"a": 5.535, "c": 13.616}, "sites": [["Pd", "3a", 0, 0, 0], ["Pd", "3b", 0, 0, 0.5], ["Pd", "9d", 0.5, 0, 0.5], ["Pt", "9e", 0.5, 0, 0]], "relaxed_in": "r²SCAN", "starting_structure": "a calculated one from the Alexandria database"}, "values": {"mean_charges_e": {"Pd": 0.09, "Pt": -0.15}, "mean_basin_volumes_Å3": {"Pd": 14.3, "Pt": 16.3}}, "ground_state": {"method": "r²SCAN", "program": "our DFT code", "energy_above_hull_meV_per_atom": 0, "magnetic_order": "ferromagnetic", "kind_of_order_is_decided_in_this_method": false}, "notes_on_the_results": {"notes": ["The remaining notes are on the crystal's structure and ground state.", "The magnetic order is undecided, since the lowest states are too close to rank with confidence. DFT often gives a metal weak moments that the real one lacks, so this one's may not be real.", "Spin–orbit coupling takes the ground state's largest spin moment from 0.38 to 0.23 μB."]}, "run_times": {"this_property": ["Our DFT code, r²SCAN single point with Bader charges (8 atoms, 9×9×9 k-mesh, spin-polarised): 75 s on 4 vCPUs (AMD EPYC)."]}}